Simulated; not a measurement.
{"formula": "Sm3(BO3)S3", "space_group": "P-1", "property": "lattice thermal conductivity", "of": {"temperature_K": 600}, "method": {"name": "the phonons' Boltzmann equation with three-phonon, four-phonon and isotope scattering, and wave-like tunnelling between branches, on forces from r²SCAN", "program": "Our DFT code, phono3py 4.13 and FourPhonon 1.3, with our own scripts for the force constants", "known_error": "In our test of r²SCAN near 300 K on 7 crystals with such strongly damped phonons, it was typically a factor of 1.4 from the measured value, and mostly too low."}, "notes": ["The crystal is taken as perfectly ordered, and any mixing of its elements on one kind of site, as in a solid solution, would usually lower the conductivity, and greatly if their masses differ widely.", "The conductivity is a mean over directions, for the perfect lattice as it is at 0 K, whether or not that survives to this temperature.", "The force constants were fitted to the forces in 142 randomly displaced supercells, with Born charges found by perturbation theory in our DFT code with r²SCAN.", "The strongest bonds set the cubic forces' share, which says little of a loosely held atom.", "The carriers' medians are weighted by the heat that each mode carries, and that of the free path needn't be the product of the other two. These medians follow whichever modes still carry the heat, so more scattering can raise them.", "Branches are counted from the lowest at each wavevector.", "The phonons' mesh has 385 wavevectors, and a listed mode's share of the heat is that of all its equivalent wavevectors together. The modes nearest Γ also stand for the longer waves that the mesh misses, so their shares, and those of the lowest frequencies, depend on the mesh.", "Tunnelling between branches is in the conductivity, and is left out of the shares of the heat and of the medians.", "The 4f levels of Sm, which scatter phonons and hold heat in a real crystal, are left out.", "An element's sites are numbered in the order in which the structure lists them.", "Wavevectors q are in the reciprocal axes of the conventional cell.", "Our tests of these vibrations against measurement had no crystal with a partly filled 4f shell in the core.", "The remaining notes are on the crystal's structure and ground state.", "Sm is calculated as trivalent, with its 4f electrons held in the core, so their moment and levels are left out. Its PAW file is pslibrary's, regenerated with an added f projector that was set by agreement with VASP.", "Sm's empty 4f level may really lie below the conduction band, and narrow the gap.", "The gap in r²SCAN is typically 20 to 30% too narrow, by our tests."], "caution": "Some of these results are doubtful; see the notes after them.", "values": {"conductivity_W_per_m_K": 1.7, "conductivity_by_axis_W_per_m_K": {"a": 1.9, "b": 1.5, "c": 1.7}, "principal_conductivities_W_per_m_K": [1.4, 1.7, 1.9], "isotopically_pure_conductivity_W_per_m_K": 1.7, "conductivity_in_100_nm_grains_W_per_m_K": 1.3, "conductivity_by_axis_within_one_100_nm_grain_W_per_m_K": {"a": 1.6, "b": 1.1, "c": 1.3}, "frequency_below_which_heat_is_carried_in_100_nm_grains_cm-1": {"50%": 53, "90%": 133}, "percent_of_heat_by_the_lowest_three_branches_in_100_nm_grains": 61, "lattice_thermal_diffusivity_mm2_per_s": 0.76, "isochoric_heat_capacity_MJ_per_m3_K": 2.19, "heat_carriers": {"median_free_path_nm": 22, "median_speed_km_per_s": 2.7, "median_lifetime_ps": 6.9, "percent_of_heat_capacity_that_carries_half_the_heat": 0.39}, "frequency_below_which_heat_is_carried_cm-1": {"50%": 46, "90%": 118}, "percent_of_heat_by_frequency_cm-1": {"0 to 20": 7, "20 to 40": 37, "40 to 60": 23, "60 to 80": 12, "80 to 100": 7, "100 to 120": 5, "120 to 140": 3, "140 to 160": 2, "160 to 180": 1, "over 180": 5}, "percent_of_heat_by_branch": {"1": 20, "2": 23, "3": 27, "4": 4, "5": 5, "6": 1, "7 to 60": 20}, "modes_that_carry_the_most_heat": [{"branch": 3, "at": "q = (0, 0, 1/5)", "equivalent_wavevectors": 2, "frequency_cm-1": 32, "speed_km_per_s": 5.2, "lifetime_ps": 24, "percent_of_heat": 4.9}, {"branch": 3, "at": "q = (0, 1/7, 0)", "equivalent_wavevectors": 2, "frequency_cm-1": 33, "speed_km_per_s": 5.2, "lifetime_ps": 23, "percent_of_heat": 4.9}, {"branch": 3, "at": "q = (1/11, 0, 0)", "equivalent_wavevectors": 2, "frequency_cm-1": 39, "speed_km_per_s": 5.1, "lifetime_ps": 14, "percent_of_heat": 3.6}, {"branch": 3, "at": "q = (1/11, 0, 1/5)", "equivalent_wavevectors": 2, "frequency_cm-1": 54, "speed_km_per_s": 5.2, "lifetime_ps": 9.7, "percent_of_heat": 2.1}, {"branch": 2, "at": "q = (0, 0, 1/5)", "equivalent_wavevectors": 2, "frequency_cm-1": 18, "speed_km_per_s": 3.0, "lifetime_ps": 30, "percent_of_heat": 2.0}, {"branch": 1, "at": "q = (0, 0, 1/5)", "equivalent_wavevectors": 2, "frequency_cm-1": 16, "speed_km_per_s": 2.8, "lifetime_ps": 33, "percent_of_heat": 1.9}, {"branch": 3, "at": "q = (0, 1/7, −1/5)", "equivalent_wavevectors": 2, "frequency_cm-1": 46, "speed_km_per_s": 4.8, "lifetime_ps": 9.7, "percent_of_heat": 1.6}, {"branch": 1, "at": "q = (0, 1/7, 0)", "equivalent_wavevectors": 2, "frequency_cm-1": 17, "speed_km_per_s": 2.8, "lifetime_ps": 26, "percent_of_heat": 1.5}], "heat_capacity_weighted_anharmonic_linewidth_percent_of_frequency": 4.8, "cubic_forces_at_classical_thermal_displacements_percent_of_harmonic": 20, "four_phonon_percent_of_heat_carrying_phonons_scattering": 14, "tunnelling_percent_of_conductivity": 21}, "structure": {"cell": {"a": 4.03, "b": 7.663, "c": 11.272, "alpha": 91.27, "beta": 91.21, "gamma": 90.53}, "sites": [["Sm", "2i", 0.2258, 0.2408, 0.0051], ["Sm", "2i", 0.2302, 0.6302, 0.677], ["Sm", "2i", 0.2636, 0.1397, 0.6481], ["B", "2i", 0.3912, 0.5587, 0.1483], ["O", "2i", 0.2657, 0.6261, 0.0451], ["O", "2i", 0.2787, 0.4017, 0.1892], ["O", "2i", 0.324, 0.365, 0.8027], ["S", "2i", 0.2372, 0.6261, 0.4172], ["S", "2i", 0.2524, 0.9402, 0.8606], ["S", "2i", 0.2535, 0.1159, 0.3949]], "relaxed_in": "r²SCAN", "starting_structure": "a calculated one from the Materials Project"}, "ground_state": {"method": "r²SCAN", "program": "our DFT code", "energy_above_hull_meV_per_atom": 0, "magnetic_order_without_4f_moments": "none"}, "notes_on_the_results": {"notes": ["The direction of the lowest principal value lies 27° from the normal to a and c.", "The conductivity would be 15% higher without four-phonon scattering, and unchanged in the relaxation-time approximation.", "Our own correction for the longest sound waves, which phono3py's mesh samples poorly, gives 14% of the conductivity.", "The grains' walls are taken to scatter every phonon. The conductivity in grains includes 0.35 W/(m K) of tunnelling, which was calculated again with the walls' scattering added to the modes' widths. The values by axis within one grain include tunnelling.", "Tunnelling isn't calculated again for the mean values without four-phonon scattering and with one isotope of each element, but is held at 0.35 W/(m K).", "By the fitted force constants, the lowest optical mode at Γ is 67 cm⁻¹, with 82% of its kinetic energy on Sm (45% on Sm1 and 33% on Sm3) and 11% on S; and the lowest mode of the waves that double the cell, at q = (0, 0, 1/2), is 38 cm⁻¹, moving the atoms mostly along b, with 76% of its kinetic energy on Sm (49% on Sm1 and 17% on Sm2) and 12% on O. Under 40 cm⁻¹ the fit can be off by tens of cm⁻¹, and can hide a weak instability. A mode can be low because its atoms are heavy, so these shares needn't show which atom is held most loosely.", "At 600 K its phonons are strongly damped. Heat then also shifts their frequencies, which is left out, and can change the value by a third or more.", "A separate calculation of its harmonic spectrum, by frozen waves, found no imaginary mode at its own wavevectors."]}, "run_times": {"this_property": ["Drawing of randomly displaced supercells: 3 s on 4 vCPUs (AMD EPYC).", "Our DFT code, r²SCAN single point, 146 runs: from 6 s (60 atoms, 2×2×2 k-mesh) to 73 s (100 atoms, 2×2×2 k-mesh) on 16 vCPUs, summing to 71 min.", "Our DFT code, r²SCAN DFPT permittivity and Born charges with their ground state (20 atoms, 48 k-points, 240-point k-mesh for the field's response in a reduced basis): 5.5 min on 16 vCPUs (AMD EPYC).", "phono3py and FourPhonon, phonon Boltzmann transport with three-phonon scattering and randomly sampled four-phonon processes, after a fit of force constants to given forces (20 atoms, 385 three-phonon q-points): 14 min on 16 vCPUs (AMD EPYC).", "Together these used 24 vCPU-hours."]}}